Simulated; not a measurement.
{"formula": "Bi2OS2", "space_group": "P4/nmm", "property": "quasiparticle band gap", "method": {"name": "G₀W₀ from r²SCAN, without phonons or spin–orbit coupling, but for the values that name the coupling", "program": "dft", "known_error": "In our tests on nine simple compounds of Tl, Pb or Bi, G₀W₀ from r²SCAN was 0.3 eV too wide on average with spin–orbit coupling."}, "notes": ["For the gap with spin–orbit coupling, each band edge is moved as the coupling moves it in r²SCAN.", "The DFT code gives the quasiparticle levels, and our own scripts extrapolate them in plane waves and k-points and interpolate them onto a denser mesh of k-points.", "Coordinates of k are in the reciprocal axes of the conventional cell.", "The remaining notes are on the crystal's structure and ground state.", "The ground state's two gaps alone don't show whether spin–orbit coupling has inverted the bands."], "structure": {"origin_choice": 2, "cell": {"a": 3.948, "c": 13.913}, "sites": [["Bi", "2c", 0.25, 0.25, 0.0898], ["Bi", "2c", 0.25, 0.25, 0.6331], ["O", "2a", 0.75, 0.25, 0], ["S", "2c", 0.25, 0.25, 0.3924], ["S", "2c", 0.25, 0.25, 0.8129]], "relaxed_in": "r²SCAN+rVV10", "starting_structure": "a calculated one from the Materials Project"}, "values": {"band_gap_eV": 1.37, "gap_type": "direct", "valence_top_at": "near k = (0.47, 0, 0.02)", "conduction_bottom_at": "near k = (0.47, 0, 0.02)", "least_direct_gap_eV": 1.37, "numerical_error_eV": 0.06, "quasiparticle_weight_at_valence_top": 0.76, "quasiparticle_weight_at_conduction_bottom": 0.78, "gap_between_the_same_states_in_r²SCAN_eV": 1.1, "gap_between_the_same_states_with_bare_exchange_eV": 5.0, "band_gap_with_spin_orbit_eV": 0.77, "least_direct_gap_with_spin_orbit_eV": 0.77}, "measured": ["Measured: band gap 0.99 eV (tetragonal layered, CeOBiS2 type, powder, diffuse reflectance).", "Measured: optical gap 0.99 eV (from a Tauc plot that assumes a direct transition, at an unstated temperature, by diffuse reflectance, on a powder)."], "ground_state": {"method": "r²SCAN+rVV10", "program": "dft", "energy_above_hull_meV_per_atom": 0, "band_gap_eV": 1.08, "band_gap_with_spin_orbit_eV": 0.49, "magnetic_order": "none"}, "notes_on_the_results": {"notes": ["G₀W₀ starts from r²SCAN without rVV10, whose gap on this structure is 1.10 eV.", "On 72 k-points, with the screening and the empty bands cut off at 100 eV, G₀W₀'s gap is an unconverged 1.22 eV. Extrapolating the mesh, from 36 and 72 points, changes that by 0.00 eV. Extrapolating the basis, by runs with harder PAW files and cutoffs of up to 260 eV on a coarser mesh, and by a remainder that is fitted to higher cutoffs in small cells, changes it by +0.15 eV. An edge lies between the mesh's points, where the correction is interpolated. The numerical error is about ±0.06 eV, mostly from the basis.", "With the coupling, r²SCAN's least direct gap is 0.50 eV. Its bands are taken not to be inverted, since the states on the gap's two sides don't exchange their weights on the elements."]}, "run_times": {"this_property": ["G₀W₀@r²SCAN quasiparticle energies with their ground state, 4 runs (10 atoms): from 40 s (4 k-points, 540 bands, 100 eV screening cutoff) to 5.5 min (4 k-points, 1,108 bands, 165 eV screening cutoff) on 4 vCPUs, summing to 11 min.", "G₀W₀@r²SCAN quasiparticle energies with their ground state, 2 runs (10 atoms): 4.0 min (4 k-points, 2,128 bands, 260 eV screening cutoff) and 8.4 min (72 k-points, 540 bands, 100 eV screening cutoff) on 16 vCPUs.", "r²SCAN+rVV10 single point with band energies, 2 runs (10 atoms, 50 k-points): 10 s (bands at 4 k-points) and 12 s (bands at 14 k-points) on 4 vCPUs (Intel Xeon).", "r²SCAN single point, 2 runs (10 atoms): 5 s (50 k-points) and 6 s (196 k-points) on 4 vCPUs.", "r²SCAN single point with band energies, 8 runs (10 atoms, 50 k-points): from 3 s (bands at 4 k-points) to 9 s (bands at 10 k-points) on 4 vCPUs, summing to 53 s.", "r²SCAN+SOC single point with band energies (10 atoms, 50 k-points, with a search for the band edges): 3.7 min on 16 vCPUs (Intel Xeon).", "r²SCAN+SOC single point with band energies (10 atoms, 50 k-points, bands at 7 k-points): 30 s on 4 vCPUs (AMD EPYC).", "Together these used 5.2 vCPU-hours."]}}